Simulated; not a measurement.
{"formula": "Mg3VIr4", "space_group": "P4/mmm", "property": "orbital make-up of the electronic states", "method": {"name": "r²SCAN, with Löwdin's projections of the states", "program": "our DFT code", "known_error": "In our tests on 61 crystals, our DFT code and VASP agreed within 0.05 eV on a centre and 1 point on a share nine times in ten, but another choice of orbitals often changes a share by 10 to 60% of itself, and typically moves a centre by 0.1 eV, or by 0.3 for an early metal's d and 0.7 for a metal's p."}, "notes": ["Our DFT code projects the states on free atoms' orbitals, made orthogonal by Löwdin's method, and our own script averages over energy, so counts and shares are approximate.", "A shell's centre is the mean energy of the middle 80% of its filled states, over all its element's atoms, and its marks are the means around their 10% and 90% points. Its count includes its share of the bonds, so a formally empty shell has one too.", "Energies are from the Fermi level, and states are counted down to −12 eV, or −17 for V 3d. A shell may have gaps between its marks, so its centre is a mean and needn't be a level. Weight in a distant band can pull a mark far out, and the centre too.", "Densities of states are of both spins, and are converged to about 5%, except beside narrow peaks and in dips. Those at the Fermi level are averaged over about 0.1 eV, so beside a steep edge they take in its tail.", "The rest of the states lies in shells that aren't named, such as most elements' outer s, or in no orbital, as between the atoms. Most metals' empty p shells aren't projected on, so their neighbours' counts and shares take in part of that weight.", "These states are calculated without spin–orbit coupling, which would split Ir 5d.", "The remaining notes are on the crystal's structure and ground state.", "r²SCAN can give a metal moments that are too large, or that the real one lacks, and can choose the wrong order."], "caution": "The crystal's structure or ground state is in some doubt; see the notes after the results.", "values": {"filled_shells": {"V 3d": {"electrons_per_atom": 3.7, "centre_eV": -3.07, "lower_mark_eV": -5.4, "upper_mark_eV": -0.4}, "Ir 5d": {"electrons_per_atom": 8.4, "centre_eV": -2.71, "lower_mark_eV": -4.9, "upper_mark_eV": -0.8}}, "states_at_the_fermi_level_per_eV_per_atom": 0.54, "mean_states_per_eV_per_atom_in_ranges_from_the_fermi_level": {"−1.5 to 0 eV": 0.87, "−0.3 to 0 eV": 0.58, "0 to 0.3 eV": 0.44, "0 to 1.5 eV": 0.68}, "shares_at_the_fermi_level_percent": {"Ir 5d": 45, "V 3d": 35, "the rest": 20}, "states_at_the_fermi_level_per_eV_per_atom_of_its_element": {"V 3d": 1.5, "Ir 5d": 0.49}}, "structure": {"cell": {"a": 3.045, "c": 12.469}, "sites": [["Mg", "1a", 0, 0, 0], ["Mg", "2g", 0, 0, 0.2467], ["V", "1b", 0, 0, 0.5], ["Ir", "2h", 0.5, 0.5, 0.1243], ["Ir", "2h", 0.5, 0.5, 0.3839]], "relaxed_in": "r²SCAN", "starting_structure": "a calculated one from the Alexandria database"}, "ground_state": {"method": "r²SCAN", "program": "our DFT code", "energy_above_hull_meV_per_atom": 74, "magnetic_order": "antiferromagnetic", "kind_of_order_is_decided_in_this_method": false}, "notes_on_the_results": {"notes": ["Within 1.5 eV of the Fermi level the density of states, per eV and atom and averaged over about 0.1 eV, is highest (1.20) at the lower end of that range. Within 1.5 eV of the Fermi level it is lowest (0.41) at +0.20 eV.", "The remaining notes are on the crystal's structure and ground state.", "The crystal lies 74 meV per atom above another structure of this formula, one built by analogy with a form of UMg₃Ir₄, in space group P4/mmm too but with its atoms arranged differently.", "The magnetic order is undecided, since the lowest states are too close to rank with confidence."]}, "run_times": {"this_property": ["Our DFT code, r²SCAN single point with density of states (16 atoms, 432 k-points, 1,452-point k-mesh for the density of states, spin-polarised): 67 s on 16 vCPUs (Intel Xeon)."]}}